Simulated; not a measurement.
{"formula": "Gd2O3", "space_group": "P-3m1", "property": "surface energy and band edges", "of": {"face": "(1 0 -1 1)", "termination": "half a plane of O, with Gd at 1.18 Å beneath it as cut"}, "method": {"name": "r²SCAN on a slab, with HSE06 for the band edges that are marked so", "program": "dft", "known_error": "Magnets with a gap are untested, and on ten faces of other crystals ionisation energies were on average 0.8 eV too low in r²SCAN and 0.4 eV off in HSE06, and up to 1.7 and 1.1 too low."}, "notes": ["The slab was started in the crystal's magnetic order, and no other was tried at the face.", "The band edges are the crystal's own, and leave out the face's states in the gap.", "The moments are sizes, for each element's outermost atoms, however deep those lie. Each is within a sphere whose radius is about 0.4 of its atom's shortest bond, so a change in that bond at the face changes the value by that alone.", "The cut leaves half of one plane on each side, and a face that ends in a whole plane can have very different values.", "The cut breaks 27.9 Gd–O (2.24 to 2.60 Å) bonds per nm², for the two new faces together.", "The slab's atoms weren't shaken in DFT, so any distortion that orders the orbitals at the face may have been missed. In our tests with a U on six faces whose ions have a choice of orbitals, shaking lowered two surface energies, by 12 and 23%.", "The slab is bare and stoichiometric. A learned potential (PET-OMat, with Tb for Gd) chose its cut and starting positions, from which r²SCAN relaxed it, with its middle held. A reconstruction may have been missed.", "The remaining notes are on the crystal's structure and ground state.", "A real form can lie above another if it is made at high pressure or temperature. DFT can also misrank two forms, as r²SCAN puts rutile above anatase, and hcp Co above bcc.", "The gap in r²SCAN is typically 20 to 30% too narrow, by our tests.", "r²SCAN can choose the wrong magnetic order, or give one to a crystal that really has none."], "caution": "Some of these results are doubtful; see the notes after them.", "structure": {"cell": {"a": 3.726, "c": 5.903}, "sites": [["Gd", "2d", "1/3", "2/3", 0.2481], ["O", "1a", 0, 0, 0], ["O", "2d", "1/3", "2/3", 0.6458]], "relaxed_in": "r²SCAN", "starting_structure": "a calculated one from the Materials Project", "slab": {"atoms": 60, "thickness_A": 17.0, "surface_cell": {"a": 3.73, "b": 13.45, "gamma": 90.0}}}, "values": {"surface_energy_J_per_m2": 1.25, "ionisation_energy_eV": 6.01, "electron_affinity_eV": 1.67, "ionisation_energy_hse06_eV": 6.71, "electron_affinity_hse06_eV": 1.13, "gap_at_face_eV": 3.73, "filled_surface_states_above_valence_top_eV": 0.25, "empty_surface_states_below_conduction_bottom_eV": 0.36, "tensile_surface_stress_averaged_over_directions_N_per_m": 1.7, "outer_atoms_move_out_from_slab_middle_A": {"O": -0.56}, "moment_within_spheres_of_topmost_atoms_μB": {"Gd": 6.82}, "their_moment_within_spheres_in_the_crystal_μB": {"Gd": 6.84}}, "measured": ["Measured on Gd2O3 (Ia-3): electron affinity 2.5 eV."], "ground_state": {"method": "r²SCAN", "program": "dft", "energy_above_hull_meV_per_atom": 30, "magnetic_order": "antiferromagnetic"}, "notes_on_the_results": {"notes": ["Relaxing forms new Gd–O bonds of 2.24 Å in place of severed ones.", "It moves O atoms by up to 1.8 Å, so the values are of a face that has rearranged, and may no longer end as it was cut.", "The remaining notes are on the crystal's structure and ground state.", "The crystal lies 30 meV per atom above another structure of this formula, a measured one (COD 4004084) in space group Ia-3."]}, "run_times": {"this_property": ["The learned potential PET-OMat, first guess at the structure, which DFT may not use (10 atoms): 9 s on 4 vCPUs (AMD EPYC).", "The learned potential PET-OMat, screening and relaxations of candidate slabs, 3 runs (at most 96 atoms): from 31 s (1 face) to 3.9 min (12 faces) on 16 vCPUs, summing to 6.4 min.", "r²SCAN relaxation in a fixed cell, 6 runs (spin-polarised, cell with vacuum): from 31 s (20 atoms, 15 k-points, 3 steps) to 26 min (60 atoms, 10 k-points, 5 steps) on 16 vCPUs (AMD EPYC), summing to 39 min.", "r²SCAN single point, 7 runs (spin-polarised): from 13 s (20 atoms, 60 k-points) to 7.4 min (60 atoms, 12 k-points, cell with vacuum) on 16 vCPUs (AMD EPYC), summing to 14 min.", "r²SCAN single point, 5 runs (spin-polarised): from 46 s (10 atoms, 90 k-points) to 66 s (20 atoms, 18 k-points, cell with vacuum) on 4 vCPUs, summing to 4.5 min.", "r²SCAN single point with band energies, 3 runs (spin-polarised, cell with vacuum): from 85 s (30 atoms, 24 k-points, bands at 26 k-points) to 18 min (60 atoms, 12 k-points, bands at 26 k-points) on 16 vCPUs (AMD EPYC), summing to 21 min.", "r²SCAN single point with band energies, 2 runs (10 atoms, bands at 1 k-point, spin-polarised): 23 s (48 k-points) and 24 s (45 k-points) on 4 vCPUs (Intel Xeon).", "HSE06 single point with band energies (10 atoms, 45 k-points, bands at 7 k-points, spin-polarised): 2.2 min on 16 vCPUs (AMD EPYC).", "HSE06 single point, 3 runs (spin-polarised, cell with vacuum): from 6.2 min (20 atoms, 8 k-points) to 27 min (40 atoms, 4 k-points) on 16 vCPUs (AMD EPYC), summing to 43 min.", "Together these used 34 vCPU-hours.", "These runs were for 3 cuts of its faces together."]}}